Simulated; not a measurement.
{"formula": "CuAs2O6", "space_group": "C2/c", "property": "relaxed structure and formation energy", "method": {"name": "r²SCAN+U (U = 3 eV on Cu)", "program": "dft", "known_error": "On oxides, oxysalts and halides of mono- and divalent Cu in our tests, each left out of the fit of its elements' energies, it missed measured formation enthalpies by 0.02 eV per atom on average. Its competing phases and elements may have used any of our builds. Put on one zero, their energies agreed within 0.13 meV per atom in nine of ten, but about one magnetic run in fifty ended in another state."}, "notes": ["A learned potential took the relaxation's first steps, and DFT finished it. No distortion of lower symmetry was looked for, except any that an order of spins or orbitals brings, so the crystal may be unstable against one.", "The hull is built from a list of measured and predicted phases of these elements, in the same method. Most of those were relaxed by a learned potential and then loosely by DFT, which in a few left the potential's cell as it was.", "The energies of the metals with a U, and of O₂, F₂ and Cl₂, each have a shift that is fitted to measured formation enthalpies.", "A label such as O1 counts that element's sites, in the structure's order.", "The formation energy is relative to Cu's fitted energy, black As (not its usual form) and O₂'s fitted energy.", "In our tests on ten oxides and oxychlorides of divalent Cu, the gap in r²SCAN with a U missed measured ones by 0.4 eV on average, and was from 1.0 too narrow to 0.4 too wide.", "r²SCAN+U can choose the wrong magnetic order, or give one to a crystal that really has none."], "caution": "Some of these results are doubtful; see the notes after them.", "structure": {"cell": {"a": 10.379, "b": 8.989, "c": 5.271, "beta": 111.04}, "sites": [["Cu", "4e", 0, 0.1021, 0.25], ["As", "8f", 0.2182, 0.4011, 0.2535], ["O", "8f", 0.1105, 0.0798, 0.633], ["O", "8f", 0.1441, 0.4969, 0.4551], ["O", "8f", 0.1558, 0.2323, 0.1981]], "relaxed_in": "r²SCAN+U (U = 3 eV on Cu)", "before_relaxation": {"source": "a calculated one from the Alexandria database", "space_group": "C2/c", "cell": {"a": 10.361, "b": 9.138, "c": 5.401, "beta": 109.58}, "sites": [["Cu", "4e", 0, 0.103, 0.25], ["As", "8f", 0.2171, 0.4033, 0.2582], ["O", "8f", 0.1089, 0.0737, 0.6345], ["O", "8f", 0.1393, 0.4974, 0.4611], ["O", "8f", 0.1553, 0.2325, 0.2073]]}}, "values": {"formation_energy_eV_per_atom": -1.236, "energy_above_hull_meV_per_atom": 30, "band_gap_eV": 2.11, "gap_is_direct": false, "least_direct_gap_eV": 2.32, "density_g_per_cm3": 4.48, "volume_Å3_per_atom": 12.75, "magnetic_order": "antiferromagnetic", "kind_of_order_is_decided_in_this_method": true, "net_moment_μB_per_formula_unit": 0.0, "dimensions_of_bonding": 3, "is_polar": false, "nearest_neighbours_Å": {"As–O": 1.64, "Cu–O": 1.94}, "neighbours": {"Cu": "6 O (2 at 1.94, 2 at 2.09 and 2 at 2.21 Å) [CuO₆ octahedron, uneven bonds, angles 79 to 112°]", "As": "4 O at 1.64 to 1.75 Å [AsO₄ tetrahedron, angles 98 to 118°]", "O1": "1 As at 1.67 Å and 2 Cu at 1.94 and 2.21 Å", "O2": "2 As at 1.74 and 1.75 Å (131° apart)", "O3": "1 As at 1.64 Å and 1 Cu at 2.09 Å (As–O–Cu 140°)"}, "shortest_distances_of_other_pairs_Å": {"Cu–Cu": 3.21}, "lowest_mixture_of_other_formulas": [{"formula": "Cu2As2O7", "space_group": "C2/c", "share_of_atoms": 0.611, "formation_energy_eV_per_atom": -1.21, "structure_is_from": "the Materials Project"}, {"formula": "As2O5", "space_group": "P2_12_12_1", "share_of_atoms": 0.389, "formation_energy_eV_per_atom": -1.315, "structure_is_from": "the Materials Project"}], "energy_above_that_mixture_meV_per_atom": 14}, "notes_on_the_results": {"notes": ["Through its 6 O, Cu shares edges with 2 Cu, and corners with 6 As. Through its 4 O, As shares corners with 3 Cu and 2 As (As–O–As 131°).", "The crystal lies 30 meV per atom above another structure of this formula, one from Alexandria in space group C2/m. That structure has a formation energy of −1.266 eV per atom and 9.9 Å³ per atom, and is listed with 9 atoms in its primitive cell. On its own mesh of k-points, that structure's gap is 1.8 eV in r²SCAN+U (a full calculation may find another magnetic order, and a gap that differs by about 1 eV).", "Occupations of the d shells' natural orbitals, out of 1 for each spin, with U = 3 eV on Cu: Cu, majority 1.00 × 3, 0.99 × 2 and minority 1.00 × 3, 0.99, 0.24.", "The electrons with a U may settle in several states, and this is the lowest that a search found in this cell.", "The band gap is indirect, from the zone-boundary point k = (1, 0, 0) to the zone-boundary point k = (0, 0, 0.5). The least direct gap lies at the zone-boundary point k = (1, 0, 0). Here k is in the reciprocal axes of the conventional cell."]}, "run_times": {"relaxation_and_ground_state": ["The learned potential PET-MAD, first guess at the structure, which DFT may not use (18 atoms): 13 s on 4 vCPUs (AMD EPYC).", "r²SCAN+U single point, 10 runs (18 atoms): from 6 s (30 k-points, light settings) to 21 s (30 k-points, spin-polarised, light settings) on 4 vCPUs (AMD EPYC), summing to 2.1 min.", "r²SCAN+U single point, 10 runs (spin-polarised): from 9 s (36 atoms, 16 k-points, light settings) to 29 s (18 atoms, 175 k-points) on 16 vCPUs (AMD EPYC), summing to 2.3 min.", "r²SCAN+U search for the lowest filling of the orbitals, 2 runs (18 atoms, 12 k-points, spin-polarised, light settings): 12 to 45 s each on 4 vCPUs (AMD EPYC).", "r²SCAN+U relaxation (18 atoms, 45 k-points, spin-polarised, 7 steps): 18 s on 16 vCPUs (AMD EPYC).", "r²SCAN+U single point with band energies, 2 runs (18 atoms, 175 k-points, spin-polarised): 24 s (bands at 22 k-points) and 38 s (bands at 80 k-points) on 16 vCPUs (AMD EPYC).", "Together these used 71 vCPU-minutes."]}}